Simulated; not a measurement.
{"series": "on hydroxylated hexagonal La₂O₃(0001), with 10.0 OH per nm²: LaL₃ binds at O–H and loses L as HL", "what_changes": "the ligand L", "about": "These values are gathered from the members' own records, and the series may have further members that aren't given here. A pair of members is compared in the methods that have both. The methods disagree on it if two put it in opposite orders, each by more than any stated margin, and it's otherwise too close to tell if one is within that margin. Signs are counted likewise. A percentage is null where the mean size is within the margin. Agreement between methods doesn't show that they're right.", "quantities": [{"quantity": "the barrier from the lowest earlier minimum on the surface to the saddle, in eV", "methods_and_checks": ["Plane-wave PAW DFT on slabs in the DFT code, with no zero-point terms. A learned potential proposed the structures, r²SCAN+rVV10 converged them, and any other method is a single point on those. This sort of step missed our check against measurements. Against 4 measured apparent activation energies, of silanes with silica's OH and of water with Al–CH₃, with zero-point terms added, r²SCAN+rVV10 was off by 0.27 eV on average (31% of their mean size), and too low in 2. On the same structures the error was 0.26 eV (30%) in HSE06-D3(BJ), 0.28 eV (33%) in rev-vdW-DF2, 0.48 eV (56%) in RPBE. Of 5 differences over 0.3 eV between those cases, r²SCAN+rVV10 had the right sign in 3, and was off by 0.45 eV (55%) on average. One reference was measured in supercritical CO₂, and one is our slope through two measured rates. No barrier of a metal precursor, or on a nitride, was checked. As a rough test of energies, one molecule's ligand exchanges in r²SCAN+rVV10 released this share of a whole cycle's measured heat, which includes the film's condensation: 72% for Al₂O₃. RPBE has no dispersion term, so can put a state that dispersion binds, as it does a large adsorbed molecule, far too high. The methods' agreement is therefore also counted without it."], "members": [{"member": "Cp", "note": "Its own record lists a doubt. Its path starts with a bond already parted, so its barrier may be only a later part's.", "r²SCAN+rVV10": 0.69, "HSE06-D3(BJ)": 0.68, "rev-vdW-DF2": 0.62, "RPBE": 0.82, "ωB97M-V": 0.96}, {"member": "iPrCp", "note": "Its own record lists a doubt. Its path starts with a bond already parted, so its barrier may be only a later part's.", "r²SCAN+rVV10": 0.72, "HSE06-D3(BJ)": 0.8, "rev-vdW-DF2": 0.59, "RPBE": 0.61, "ωB97M-V": 0.96}], "agreement": {"margin": 0.03, "all methods but RPBE": {"on_each_member's_sign": {"agree": 2, "disagree": 0}, "on_each_pair's_order": {"agree": 0, "disagree": 0, "too_close_to_tell": 1}}, "all methods": {"on_each_member's_sign": {"agree": 2, "disagree": 0}, "on_each_pair's_order": {"agree": 0, "disagree": 1}}, "HSE06-D3(BJ) against r²SCAN+rVV10": {"on_each_member's_sign": {"agree": 2, "disagree": 0}, "on_each_pair's_order": {"agree": 0, "disagree": 0, "too_close_to_tell": 1}, "mean_difference": 0.035, "mean_absolute_difference_as_percent_of_the_mean_size": 6.4, "mean_absolute_difference_in_changes_between_members_as_percent_of_their_mean_size": 300.0}, "rev-vdW-DF2 against r²SCAN+rVV10": {"on_each_member's_sign": {"agree": 2, "disagree": 0}, "on_each_pair's_order": {"agree": 0, "disagree": 0, "too_close_to_tell": 1}, "mean_difference": -0.1, "mean_absolute_difference_as_percent_of_the_mean_size": 14.2, "mean_absolute_difference_in_changes_between_members_as_percent_of_their_mean_size": 200.0}, "ωB97M-V against r²SCAN+rVV10": {"on_each_member's_sign": {"agree": 2, "disagree": 0}, "on_each_pair's_order": {"agree": 0, "disagree": 0, "too_close_to_tell": 1}, "mean_difference": 0.255, "mean_absolute_difference_as_percent_of_the_mean_size": 36.2, "mean_absolute_difference_in_changes_between_members_as_percent_of_their_mean_size": 100.0}, "RPBE against r²SCAN+rVV10": {"on_each_member's_sign": {"agree": 2, "disagree": 0}, "on_each_pair's_order": {"agree": 0, "disagree": 0, "too_close_to_tell": 1}, "mean_difference": 0.01, "mean_absolute_difference_as_percent_of_the_mean_size": 17.0, "mean_absolute_difference_in_changes_between_members_as_percent_of_their_mean_size": 800.0}}}, {"quantity": "the largest rise on the whole way from the reactants to the products, any desorption included, in eV", "methods_and_checks": ["Plane-wave PAW DFT on slabs in the DFT code, with no zero-point terms. A learned potential proposed the structures, r²SCAN+rVV10 converged them, and any other method is a single point on those. This sort of step missed our check against measurements. Against 4 measured apparent activation energies, of silanes with silica's OH and of water with Al–CH₃, with zero-point terms added, r²SCAN+rVV10 was off by 0.27 eV on average (31% of their mean size), and too low in 2. On the same structures the error was 0.26 eV (30%) in HSE06-D3(BJ), 0.28 eV (33%) in rev-vdW-DF2, 0.48 eV (56%) in RPBE. Of 5 differences over 0.3 eV between those cases, r²SCAN+rVV10 had the right sign in 3, and was off by 0.45 eV (55%) on average. One reference was measured in supercritical CO₂, and one is our slope through two measured rates. No barrier of a metal precursor, or on a nitride, was checked. As a rough test of energies, one molecule's ligand exchanges in r²SCAN+rVV10 released this share of a whole cycle's measured heat, which includes the film's condensation: 72% for Al₂O₃. RPBE has no dispersion term, so can put a state that dispersion binds, as it does a large adsorbed molecule, far too high. The methods' agreement is therefore also counted without it."], "members": [{"member": "Cp", "note": "Its own record lists a doubt. Its path starts with a bond already parted, so its barrier may be only a later part's.", "r²SCAN+rVV10": 1.19, "HSE06-D3(BJ)": 1.21, "rev-vdW-DF2": 0.95, "RPBE": 0.89, "ωB97M-V": 1.31}, {"member": "iPrCp", "note": "Its own record lists a doubt. Its path starts with a bond already parted, so its barrier may be only a later part's.", "r²SCAN+rVV10": 1.24, "HSE06-D3(BJ)": 1.33, "rev-vdW-DF2": 0.94, "RPBE": 1.62, "ωB97M-V": 1.37}], "agreement": {"margin": 0.03, "all methods but RPBE": {"on_each_member's_sign": {"agree": 2, "disagree": 0}, "on_each_pair's_order": {"agree": 0, "disagree": 0, "too_close_to_tell": 1}}, "all methods": {"on_each_member's_sign": {"agree": 2, "disagree": 0}, "on_each_pair's_order": {"agree": 0, "disagree": 0, "too_close_to_tell": 1}}, "HSE06-D3(BJ) against r²SCAN+rVV10": {"on_each_member's_sign": {"agree": 2, "disagree": 0}, "on_each_pair's_order": {"agree": 1, "disagree": 0}, "mean_difference": 0.055, "mean_absolute_difference_as_percent_of_the_mean_size": 4.5, "mean_absolute_difference_in_changes_between_members_as_percent_of_their_mean_size": 140.0}, "rev-vdW-DF2 against r²SCAN+rVV10": {"on_each_member's_sign": {"agree": 2, "disagree": 0}, "on_each_pair's_order": {"agree": 0, "disagree": 0, "too_close_to_tell": 1}, "mean_difference": -0.27, "mean_absolute_difference_as_percent_of_the_mean_size": 22.2, "mean_absolute_difference_in_changes_between_members_as_percent_of_their_mean_size": 120.0}, "ωB97M-V against r²SCAN+rVV10": {"on_each_member's_sign": {"agree": 2, "disagree": 0}, "on_each_pair's_order": {"agree": 1, "disagree": 0}, "mean_difference": 0.125, "mean_absolute_difference_as_percent_of_the_mean_size": 10.3, "mean_absolute_difference_in_changes_between_members_as_percent_of_their_mean_size": 20.0}, "RPBE against r²SCAN+rVV10": {"on_each_member's_sign": {"agree": 2, "disagree": 0}, "on_each_pair's_order": {"agree": 1, "disagree": 0}, "mean_difference": 0.04, "mean_absolute_difference_as_percent_of_the_mean_size": 28.0, "mean_absolute_difference_in_changes_between_members_as_percent_of_their_mean_size": 1360.0}}}, {"quantity": "the saddle's energy from the gas, in eV", "methods_and_checks": ["Plane-wave PAW DFT on slabs in the DFT code, with no zero-point terms. A learned potential proposed the structures, r²SCAN+rVV10 converged them, and any other method is a single point on those. This sort of step missed our check against measurements. Against 4 measured apparent activation energies, of silanes with silica's OH and of water with Al–CH₃, with zero-point terms added, r²SCAN+rVV10 was off by 0.27 eV on average (31% of their mean size), and too low in 2. On the same structures the error was 0.26 eV (30%) in HSE06-D3(BJ), 0.28 eV (33%) in rev-vdW-DF2, 0.48 eV (56%) in RPBE. Of 5 differences over 0.3 eV between those cases, r²SCAN+rVV10 had the right sign in 3, and was off by 0.45 eV (55%) on average. One reference was measured in supercritical CO₂, and one is our slope through two measured rates. No barrier of a metal precursor, or on a nitride, was checked. As a rough test of energies, one molecule's ligand exchanges in r²SCAN+rVV10 released this share of a whole cycle's measured heat, which includes the film's condensation: 72% for Al₂O₃. RPBE has no dispersion term, so can put a state that dispersion binds, as it does a large adsorbed molecule, far too high. The methods' agreement is therefore also counted without it."], "members": [{"member": "Cp", "note": "Its own record lists a doubt. Its path starts with a bond already parted, so its barrier may be only a later part's.", "r²SCAN+rVV10": -1.39, "HSE06-D3(BJ)": -1.71, "rev-vdW-DF2": -1.13, "RPBE": 0.89, "ωB97M-V": -1.21}, {"member": "iPrCp", "note": "Its own record lists a doubt. Its path starts with a bond already parted, so its barrier may be only a later part's.", "r²SCAN+rVV10": -1.5, "HSE06-D3(BJ)": -1.94, "rev-vdW-DF2": -1.21, "RPBE": 1.62, "ωB97M-V": -1.36}], "agreement": {"margin": 0.03, "all methods but RPBE": {"on_each_member's_sign": {"agree": 2, "disagree": 0}, "on_each_pair's_order": {"agree": 1, "disagree": 0}}, "all methods": {"on_each_member's_sign": {"agree": 0, "disagree": 2}, "on_each_pair's_order": {"agree": 0, "disagree": 1}}, "HSE06-D3(BJ) against r²SCAN+rVV10": {"on_each_member's_sign": {"agree": 2, "disagree": 0}, "on_each_pair's_order": {"agree": 1, "disagree": 0}, "mean_difference": -0.38, "mean_absolute_difference_as_percent_of_the_mean_size": 26.3, "mean_absolute_difference_in_changes_between_members_as_percent_of_their_mean_size": 109.1}, "rev-vdW-DF2 against r²SCAN+rVV10": {"on_each_member's_sign": {"agree": 2, "disagree": 0}, "on_each_pair's_order": {"agree": 1, "disagree": 0}, "mean_difference": 0.275, "mean_absolute_difference_as_percent_of_the_mean_size": 19.0, "mean_absolute_difference_in_changes_between_members_as_percent_of_their_mean_size": 27.3}, "ωB97M-V against r²SCAN+rVV10": {"on_each_member's_sign": {"agree": 2, "disagree": 0}, "on_each_pair's_order": {"agree": 1, "disagree": 0}, "mean_difference": 0.16, "mean_absolute_difference_as_percent_of_the_mean_size": 11.1, "mean_absolute_difference_in_changes_between_members_as_percent_of_their_mean_size": 36.4}, "RPBE against r²SCAN+rVV10": {"on_each_member's_sign": {"agree": 0, "disagree": 2}, "on_each_pair's_order": {"agree": 0, "disagree": 1}, "mean_difference": 2.7, "mean_absolute_difference_as_percent_of_the_mean_size": 186.9, "mean_absolute_difference_in_changes_between_members_as_percent_of_their_mean_size": 763.6}}}, {"quantity": "the adsorption energy, in eV", "methods_and_checks": ["Plane-wave PAW DFT on slabs in the DFT code, with no zero-point terms. A learned potential proposed the structures, r²SCAN+rVV10 converged them, and any other method is a single point on those. This sort of step missed our check against measurements. Against 4 measured apparent activation energies, of silanes with silica's OH and of water with Al–CH₃, with zero-point terms added, r²SCAN+rVV10 was off by 0.27 eV on average (31% of their mean size), and too low in 2. On the same structures the error was 0.26 eV (30%) in HSE06-D3(BJ), 0.28 eV (33%) in rev-vdW-DF2, 0.48 eV (56%) in RPBE. Of 5 differences over 0.3 eV between those cases, r²SCAN+rVV10 had the right sign in 3, and was off by 0.45 eV (55%) on average. One reference was measured in supercritical CO₂, and one is our slope through two measured rates. No barrier of a metal precursor, or on a nitride, was checked. As a rough test of energies, one molecule's ligand exchanges in r²SCAN+rVV10 released this share of a whole cycle's measured heat, which includes the film's condensation: 72% for Al₂O₃. RPBE has no dispersion term, so can put a state that dispersion binds, as it does a large adsorbed molecule, far too high. The methods' agreement is therefore also counted without it."], "members": [{"member": "Cp", "note": "Its own record lists a doubt. In its adsorbed state a bond of the surface's own has already changed. Its path starts with a bond already parted, so its barrier may be only a later part's.", "r²SCAN+rVV10": -2.08, "HSE06-D3(BJ)": -2.4, "rev-vdW-DF2": -1.76, "RPBE": 0.07, "ωB97M-V": -2.17}, {"member": "iPrCp", "note": "Its own record lists a doubt. In its adsorbed state a bond of the surface's own has already changed. Its path starts with a bond already parted, so its barrier may be only a later part's.", "r²SCAN+rVV10": -2.22, "HSE06-D3(BJ)": -2.74, "rev-vdW-DF2": -1.8, "RPBE": 1.0, "ωB97M-V": -2.32}], "agreement": {"margin": 0.03, "all methods but RPBE": {"on_each_member's_sign": {"agree": 2, "disagree": 0}, "on_each_pair's_order": {"agree": 1, "disagree": 0}}, "all methods": {"on_each_member's_sign": {"agree": 0, "disagree": 2}, "on_each_pair's_order": {"agree": 0, "disagree": 1}}, "HSE06-D3(BJ) against r²SCAN+rVV10": {"on_each_member's_sign": {"agree": 2, "disagree": 0}, "on_each_pair's_order": {"agree": 1, "disagree": 0}, "mean_difference": -0.42, "mean_absolute_difference_as_percent_of_the_mean_size": 19.5, "mean_absolute_difference_in_changes_between_members_as_percent_of_their_mean_size": 142.9}, "rev-vdW-DF2 against r²SCAN+rVV10": {"on_each_member's_sign": {"agree": 2, "disagree": 0}, "on_each_pair's_order": {"agree": 1, "disagree": 0}, "mean_difference": 0.37, "mean_absolute_difference_as_percent_of_the_mean_size": 17.2, "mean_absolute_difference_in_changes_between_members_as_percent_of_their_mean_size": 71.4}, "ωB97M-V against r²SCAN+rVV10": {"on_each_member's_sign": {"agree": 2, "disagree": 0}, "on_each_pair's_order": {"agree": 1, "disagree": 0}, "mean_difference": -0.095, "mean_absolute_difference_as_percent_of_the_mean_size": 4.4, "mean_absolute_difference_in_changes_between_members_as_percent_of_their_mean_size": 7.1}, "RPBE against r²SCAN+rVV10": {"on_each_member's_sign": {"agree": 0, "disagree": 2}, "on_each_pair's_order": {"agree": 0, "disagree": 1}, "mean_difference": 2.69, "mean_absolute_difference_as_percent_of_the_mean_size": 124.9, "mean_absolute_difference_in_changes_between_members_as_percent_of_their_mean_size": 764.3}}}, {"quantity": "the reaction energy, in eV", "methods_and_checks": ["Plane-wave PAW DFT on slabs in the DFT code, with no zero-point terms. A learned potential proposed the structures, r²SCAN+rVV10 converged them, and any other method is a single point on those. This sort of step missed our check against measurements. Against 4 measured apparent activation energies, of silanes with silica's OH and of water with Al–CH₃, with zero-point terms added, r²SCAN+rVV10 was off by 0.27 eV on average (31% of their mean size), and too low in 2. On the same structures the error was 0.26 eV (30%) in HSE06-D3(BJ), 0.28 eV (33%) in rev-vdW-DF2, 0.48 eV (56%) in RPBE. Of 5 differences over 0.3 eV between those cases, r²SCAN+rVV10 had the right sign in 3, and was off by 0.45 eV (55%) on average. One reference was measured in supercritical CO₂, and one is our slope through two measured rates. No barrier of a metal precursor, or on a nitride, was checked. As a rough test of energies, one molecule's ligand exchanges in r²SCAN+rVV10 released this share of a whole cycle's measured heat, which includes the film's condensation: 72% for Al₂O₃. RPBE has no dispersion term, so can put a state that dispersion binds, as it does a large adsorbed molecule, far too high. The methods' agreement is therefore also counted without it."], "members": [{"member": "Cp", "note": "Its own record lists a doubt. Its path starts with a bond already parted, so its barrier may be only a later part's.", "r²SCAN+rVV10": -1.17, "HSE06-D3(BJ)": -1.44, "rev-vdW-DF2": -1.04, "RPBE": 0.04, "ωB97M-V": -1.22}, {"member": "iPrCp", "note": "Its own record lists a doubt. Its path starts with a bond already parted, so its barrier may be only a later part's.", "r²SCAN+rVV10": -1.3, "HSE06-D3(BJ)": -1.81, "rev-vdW-DF2": -1.17, "RPBE": -0.06, "ωB97M-V": -1.24}], "agreement": {"margin": 0.03, "all methods but RPBE": {"on_each_member's_sign": {"agree": 2, "disagree": 0}, "on_each_pair's_order": {"agree": 0, "disagree": 0, "too_close_to_tell": 1}}, "all methods": {"on_each_member's_sign": {"agree": 1, "disagree": 1}, "on_each_pair's_order": {"agree": 0, "disagree": 0, "too_close_to_tell": 1}}, "HSE06-D3(BJ) against r²SCAN+rVV10": {"on_each_member's_sign": {"agree": 2, "disagree": 0}, "on_each_pair's_order": {"agree": 1, "disagree": 0}, "mean_difference": -0.39, "mean_absolute_difference_as_percent_of_the_mean_size": 31.6, "mean_absolute_difference_in_changes_between_members_as_percent_of_their_mean_size": 184.6}, "rev-vdW-DF2 against r²SCAN+rVV10": {"on_each_member's_sign": {"agree": 2, "disagree": 0}, "on_each_pair's_order": {"agree": 1, "disagree": 0}, "mean_difference": 0.13, "mean_absolute_difference_as_percent_of_the_mean_size": 10.5, "mean_absolute_difference_in_changes_between_members_as_percent_of_their_mean_size": 0.0}, "ωB97M-V against r²SCAN+rVV10": {"on_each_member's_sign": {"agree": 2, "disagree": 0}, "on_each_pair's_order": {"agree": 0, "disagree": 0, "too_close_to_tell": 1}, "mean_difference": 0.005, "mean_absolute_difference_as_percent_of_the_mean_size": 4.5, "mean_absolute_difference_in_changes_between_members_as_percent_of_their_mean_size": 84.6}, "RPBE against r²SCAN+rVV10": {"on_each_member's_sign": {"agree": 1, "disagree": 1}, "on_each_pair's_order": {"agree": 1, "disagree": 0}, "mean_difference": 1.23, "mean_absolute_difference_as_percent_of_the_mean_size": 99.2, "mean_absolute_difference_in_changes_between_members_as_percent_of_their_mean_size": 23.1}}}]}